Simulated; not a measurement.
{"formula": "Ca3Mo2Si3O12", "space_group": "Ia-3d", "property": "Bader charges", "method": {"name": "r²SCAN+U (U = 2.7 eV on Mo), with Bader's analysis of the density", "program": "our DFT code", "known_error": "In our tests on over 100 crystals, our DFT code's and VASP's mean charges of an element differed by 0.01 e in the median, and by about 0.3 e at most, in perchlorates, where our DFT code's match a calculation with all the electrons."}, "notes": ["A Bader charge is not an oxidation state: in a salt it's usually smaller, and in an alloy it also counts how the atoms share the space.", "Our own script averages the atoms' charges, and gives any maximum of the density on a bond between two like atoms of a non-metal or metalloid to those atoms.", "The remaining notes are on the crystal's structure and ground state.", "The gap in r²SCAN+U may be too narrow, but a U on Mo or W can also open a gap in a crystal that is really a metal.", "r²SCAN+U can choose the wrong magnetic order, or give one to a crystal that really has none."], "values": {"mean_charges_e": {"Ca": 1.63, "Mo": 2.01, "Si": 3.3, "O": -1.57}, "mean_basin_volumes_Å3": {"Ca": 11.4, "Mo": 12.3, "Si": 2.9, "O": 13.7}}, "structure": {"cell": {"a": 12.286}, "sites": [["Ca", "24c", 0.125, 0, 0.25], ["Mo", "16a", 0, 0, 0], ["Si", "24d", 0.375, 0, 0.25], ["O", "96h", 0.0409, 0.0517, 0.6598]], "relaxed_in": "r²SCAN+U (U = 2.7 eV on Mo)", "starting_structure": "a calculated one from the Alexandria database"}, "ground_state": {"method": "r²SCAN+U", "program": "our DFT code", "energy_above_hull_meV_per_atom": 0, "magnetic_order": "antiferromagnetic"}, "run_times": {"this_property": ["Our DFT code, r²SCAN+U single point with Bader charges (80 atoms, 4×4×4 k-mesh, spin-polarised): 78 s on 16 vCPUs (AMD EPYC)."]}}